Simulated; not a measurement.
{"formula": "SrYCuTeS2", "space_group": "Cmcm", "property": "refractive index and optical absorption", "method": {"name": "r²SCAN+rVV10 by independent particles, moved to HSE06's gap, without excitons, local fields, phonons or spin–orbit coupling", "program": "dft", "known_error": "In our tests on 54 crystals with direct gaps over 1.2 eV, it missed the refractive index measured below the gap by 3% on average, while Abbe numbers were about a quarter too high, and absorption near the edge was often only half the measured."}, "notes": ["If p, d or f levels of Te form a band edge, spin–orbit coupling mixes them, which can brighten a weak or forbidden transition, though not one that parity forbids, and can shrink the spread between polarisations.", "The onsets share the error of HSE06's gap. In our tests on 80 compounds of Cu or Ag, HSE06 missed the measured gap by 0.35 eV on average, and was usually too narrow.", "Coordinates of k are in the reciprocal axes of the conventional cell.", "The remaining notes are on the crystal's structure and ground state.", "r²SCAN+rVV10 puts Cu's and Ag's filled d levels too high, so such a compound's gap is typically 0.6 to 1.1 eV too narrow, and can close."], "caution": "Some of these results are doubtful; see the notes after them.", "structure": {"cell": {"a": 4.014, "b": 13.889, "c": 10.936}, "sites": [["Sr", "4c", 0, 0.2136, 0.25], ["Y", "4a", 0, 0, 0], ["Cu", "4c", 0, 0.5209, 0.25], ["Te", "4c", 0, 0.9007, 0.25], ["S", "8f", 0, 0.3796, 0.5799]], "relaxed_in": "r²SCAN+rVV10", "starting_structure": "a calculated one from the Open Quantum Materials Database"}, "values": {"refractive_index_at_long_wavelengths": 2.52, "electronic_permittivity": 6.33, "refractive_index_at_589_nm": 2.73, "refractive_index_at_589_nm_by_polarisation": {"along a": 2.73, "along b": 2.65, "along c": 2.79}, "birefringence_at_long_wavelengths": 0.093, "birefringence_at_589_nm": 0.136, "abbe_number": null, "onset_of_direct_absorption_at_1_per_μm_eV": 2.66, "onset_above_band_gap_eV": 1.18, "onset_of_direct_absorption_at_10_per_μm_eV": 3.25, "direct_absorption_at_589_nm_per_μm": 0.55, "efficiency_of_an_ideal_solar_cell_0.5_μm_thick_by_direct_absorption_percent": 11.4}, "ground_state": {"method": "r²SCAN+rVV10", "program": "dft", "energy_above_hull_meV_per_atom": 67, "magnetic_order": "none"}, "notes_on_the_results": {"notes": ["Every transition is moved up by 0.50 eV, which makes the least direct gap 1.50 eV, as in HSE06. The band gap in HSE06 is 1.48 eV, and without phonons nothing is absorbed between the two.", "The transition across r²SCAN+rVV10's least direct gap, at the zone-boundary point k = (0, 1, 0), is weak: its Kane energy 2|p|²/m is 0.04 eV, as a mean over polarisations (0.11 along a, 0.00 along b and 0.00 along c). The first transition at that point whose mean Kane energy is 1 eV or more lies 1.96 eV higher.", "Direct absorption that is under 1 per μm, but can still matter in a thick piece, begins at the least direct gap of 1.50 eV.", "Some polarisation reaches 1 per μm at 2.00 eV, and each has done so by 2.89 eV. But they don't all reach it at once until 3.07 eV. By axis, it is first reached at 2.00 eV along a, 2.51 eV along b and 2.89 eV along c.", "Up to 8 eV, the mean ε₂, smoothed, has peaks of 11 at 4.0 eV and 7.7 at 7.3 eV.", "Light of 589 nm lies above the direct gap, so the index there is the real part of a complex one, which we haven't tested and which can change fast with the wavelength. The mean index rises by 0.1956 from 656 to 486 nm, for an Abbe number of 8.8, which doesn't count, since the crystal absorbs at or near those wavelengths.", "Sunlight (AM1.5G) offers 29.8 mA/cm² above the band gap of 1.48 eV, of which a film 500 nm thick on a mirror, with no reflection at its front, absorbs 10.8. With only the radiative loss of a perfect absorber with that gap, a film's efficiency would be 11.4%.", "Spin–orbit coupling, which is left out, narrows the least direct gap by 0.07 eV, and may move the onsets by as much."]}, "run_times": {"this_property": ["HSE06 single point with band energies (12 atoms, 81 k-points, bands at 3 k-points): 44 s on 16 vCPUs (AMD EPYC).", "HSE06 single point (12 atoms, 81 k-points): 1.9 min on 16 vCPUs (AMD EPYC).", "r²SCAN+rVV10 single point with independent-particle optics, 2 runs (12 atoms, 120 k-points): 44 s (1 k-point for the optics, 39 empty bands) and 13 min (76 empty bands) on 4 vCPUs (AMD EPYC).", "Together these used 98 vCPU-minutes."]}}